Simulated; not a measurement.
{"formula": "Ta3Pd2", "space_group": "I4/mmm", "property": "surface energy and work function", "of": {"face": "(1 0 3)", "terminations": ["Ta, with Ta at 0.49 Å and Pd at 1.12 Å beneath it as cut", "Ta, with Pd at 0.63 Å beneath it as cut"]}, "method": {"name": "r²SCAN on a slab", "program": "dft", "known_error": "In our r²SCAN tests, work functions were 0.2 eV too low on average and up to 0.7 (37 faces of 16 crystals), and five elements' mean surface energies within 21% of measurement; compounds' are untested."}, "notes": ["The surface stress is rough: in our test on one face of a metal, it went from 0.8 to 1.9 N/m with the mesh and the thickness.", "The cut breaks 23.2 Ta–Pd (2.71 to 3.08 Å), 23.2 Ta–Ta (2.86 to 3.28 Å) and 6.6 Pd–Pd (2.82 Å) bonds per nm², for the two new faces together.", "The slab's two sides differ, so its energy and stress are their means, and any pair of numbers is in the order of the terminations.", "The slab is bare and stoichiometric. A learned potential (PET-OMat) chose its cut and starting positions, from which r²SCAN relaxed it, with its middle held. A reconstruction may have been missed, and no other thickness was tried.", "The values leave out spin–orbit coupling."], "structure": {"cell": {"a": 3.279, "c": 15.525}, "sites": [["Ta", "2a", 0, 0, 0], ["Ta", "4e", 0, 0, 0.3923], ["Pd", "4e", 0, 0, 0.1984]], "relaxed_in": "r²SCAN", "starting_structure": "a calculated one from the Open Quantum Materials Database", "slab": {"atoms": 30, "thickness_A": 16.6, "surface_cell": {"a": 3.28, "b": 9.34, "gamma": 100.1}}}, "values": {"mean_surface_energy_J_per_m2": 2.63, "work_function_eV": [3.87, 4.03], "mean_tensile_surface_stress_averaged_over_directions_N_per_m": 2.3, "outer_atoms_move_out_from_slab_middle_A": [{"Ta": -0.21}, {"Ta": -0.32}]}, "ground_state": {"method": "r²SCAN", "program": "dft", "energy_above_hull_meV_per_atom": 2, "magnetic_order": "none"}, "notes_on_the_results": {"notes": ["Another cut of this face gives 2.62 J/m²."]}, "run_times": {"this_property": ["The learned potential PET-OMat, first guess at the structure, which DFT may not use (5 atoms): 7 s on 4 vCPUs (Intel Xeon).", "The learned potential PET-OMat, screening and relaxations of candidate slabs, 3 runs (at most 112 atoms): from 29 s (1 face) to 78 s (14 faces) on 16 vCPUs, summing to 2.7 min.", "r²SCAN relaxation in a fixed cell, 5 runs (cell with vacuum): from 10 s (10 atoms, 121 k-points, 5 steps) to 2.4 min (30 atoms, 44 k-points, 7 steps) on 16 vCPUs (Intel Xeon), summing to 8.7 min.", "r²SCAN single point, 4 runs: from 43 s (10 atoms, 289 k-points, cell with vacuum) to 1.9 min (5 atoms, 2,499 k-points) on 4 vCPUs (Intel Xeon), summing to 5.5 min.", "r²SCAN single point, 6 runs: from 28 s (10 atoms, 1,224 k-points) to 2.1 min (60 atoms, 51 k-points, cell with vacuum) on 16 vCPUs, summing to 7.2 min.", "Together these used 5.3 vCPU-hours.", "These runs were for 5 cuts of its faces together."]}}